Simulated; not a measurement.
{"step": "Al(N(CH3)2)(CH3)* → Al(CH3)* + N(CH3)2*", "face": "Mo(110)", "about": "Part of a network of reactions for the thermal atomic layer deposition of Mo on itself. The slab was cut from the crystal at rev-vdW-DF2's lattice (a = 3.149 Å), and is 6.7 Å thick, with its lowest 50% of atoms held. In rev-vdW-DF2's tests of this slab with Cl, CO and an adatom, a finer k-mesh than the energies' moved an energy of adsorption by up to 0.03 eV (1.5%), a wider cell (where the site was the same) by 0.02 eV (0.8%), and more held layers by 0.02 eV (0.9%), where the percentages are of those energies' mean size. ", "method": "Plane-wave PAW DFT in our DFT code. rev-vdW-DF2 made the structures and vibrations, from starts that learned potentials proposed, and r²SCAN+rVV10, optB88-vdW and RPBE are single points on those structures. optB88-vdW is close kin to rev-vdW-DF2, so their agreement shows little, and RPBE has no dispersion, so it binds large fragments too weakly. A star marks what is adsorbed. Each fragment is alone in its cell on a clean face, where a film that grows is crowded and rough. Energies are electronic, with no zero-point energy unless they say so. The slab is Mo64, with its lowest 32 atoms held, in a cell of 1.12 nm² by 25 Å, with a dipole correction. Its k-mesh is 2×2 shifted for structures and 3×3 for energies, which are extrapolated from a Gaussian smearing of 0.2 eV. Each energy had a search for lower electronic states. rev-vdW-DF2's also tested for a magnet, and the other methods have spin only where it found one. Wavenumbers are with the slab held still, so by the reduced mass the stretch of a bond to one of its atoms is too low, by up to about half where that atom is much the lighter. Reactants and products are each at their lowest found, and apart, from runs that aren't among those timed here. Atoms count as bonded within 1.22 times the sum of their covalent radii plus 0.1 Å, and hollows of different stacking aren't told apart.", "search": "The learned potential PET-MAD began 18 scans and 40 guesses with the bonds half made, and refined the lowest, which it also tried at 24 other places. Another learned potential climbed from 32 copies of the lowest tops. DFT tried 2 of the lowest paths, and a lower one may exist. Moves between sites and conformers are taken to be faster than the step. One calculator jumped between all these structures, which is the likely cause of any warning on its trajectory's energy.", "known_errors": ["Against 15 barriers of small molecules on Ru, Rh, Ir and NiAl, derived from measurements (three are those of functionals that match molecular beams, one of them RPBE), the mean absolute error was 0.41 eV (46% of the mean size) in rev-vdW-DF2, 0.50 (55%) in r²SCAN+rVV10, 0.35 (39%) in optB88-vdW and 0.16 (18%) in RPBE. On average rev-vdW-DF2 put the 7 from the gas 0.56 eV (77%) too low, the 5 splittings on the surface 0.29 eV (31%) too low and the 3 recombinations 0.28 eV (22%) too high. In rev-vdW-DF2, 29 differences between them of over 0.2 eV (0.87 on average) were 58% off, and 86% had the right sign. So rev-vdW-DF2 missed our pass mark (0.2 eV and 25%, with differences under 50% off and 85% right in sign). RPBE met it. Trends between faces are barely tested. No measured case had a halogen, a precursor or a large ligand, or was on Mo or a silicide.", "In all 26 whole reactions that were checked against tabulated enthalpies (of metal halides, carbonyls and RuO₄), all four methods put the way from the gaseous precursor to the film too far uphill, by a mean 1.6 to 1.9 eV a molecule (47% to 57% of the mean size). Their spread doesn't show this error, and how it's shared among the steps is unknown.", "A random 162 steps were searched again on PET-MAD alone, about three times as hard and from another seed. In rev-vdW-DF2 its top was over 0.1 eV lower (about 14% of a typical barrier) in 24, and that much higher in 11. Only 10 of the lower ones were converged saddles that lead to the products, and those were at most 0.5 eV lower.", "As a test of the program alone, VASP made r²SCAN+rVV10 single points on the same structures for 1099 steps of smaller fragments without spin. Its barriers differed from our DFT code's by a mean 0.004 eV (0.6% of their mean size), and by at most 0.03."], "outcome": "The top is a saddle that was converged on DFT's forces, with a negative curvature along its mode. DFT relaxations from its two sides gave the structures before and after it. Those could stop at 0.05 eV/Å, so either may be a shelf and no true minimum.", "top_above_the_reactants_eV": {"rev-vdW-DF2": 0.29, "r²SCAN+rVV10": 0.32, "optB88-vdW": 0.31, "RPBE": 0.29, "range": "0.03 eV, 10% of their mean size (0.03 eV without RPBE)"}, "reaction_energy_eV": {"rev-vdW-DF2": -0.22, "r²SCAN+rVV10": -0.24, "optB88-vdW": -0.19, "RPBE": -0.22, "range": "0.05 eV, 23% of their mean size (0.05 eV without RPBE)", "signs": "agree"}, "rates": {"about": "By transition-state theory, at kT/h over the highest in free energy of the top and the two sides, with no tunnelling, diffusion or count of equivalent paths. Where two fragments meet, a constant is per site, and is to be multiplied by both coverages. The adsorbate's atoms vibrate harmonically on a rigid slab, with imaginary modes and those under 50 cm⁻¹ raised to that, which understates the entropy of what is loosely bound.", "°C": [200, 300, 400], "forward": {"rev-vdW-DF2_zero_point_change_to_the_top_eV": -0.02, "rev-vdW-DF2_prefactor_over_the_top_at_300_°C_per_s": "2.2e+12", "log10_rate_constant_per_s": {"rev-vdW-DF2": [9.4, 10.0, 10.3], "r²SCAN+rVV10": [9.1, 9.7, 10.1], "optB88-vdW": [9.2, 9.8, 10.2], "RPBE": [9.5, 10.0, 10.4], "range": [0.4, 0.3, 0.3], "range_without_RPBE": [0.3, 0.3, 0.2]}}, "backward": {"rev-vdW-DF2_zero_point_change_to_the_top_eV": 0.01, "rev-vdW-DF2_prefactor_over_the_top_at_300_°C_per_s": "1.7e+12", "log10_rate_constant_per_s": {"rev-vdW-DF2": [6.6, 7.6, 8.3], "r²SCAN+rVV10": [6.2, 7.2, 8.0], "optB88-vdW": [6.9, 7.8, 8.5], "RPBE": [6.7, 7.7, 8.4], "range": [0.7, 0.6, 0.5], "range_without_RPBE": [0.7, 0.6, 0.5]}}}, "in_rev-vdW-DF2": {"apart": {"Al(N(CH3)2)(CH3)*": "Al to 4 Mo; N to 1 Mo", "Al(CH3)*": "Al to 4 Mo", "N(CH3)2*": "N to 2 Mo"}, "along_the_path": {"before": {"eV_against_the_top_on_the_structures_mesh": -0.27, "parting_Al1–N10_Å": 2.0, "bonded": "Al to 3 Mo; N to 1 Mo"}, "top": {"eV_against_the_top_on_the_structures_mesh": 0.0, "parting_Al1–N10_Å": 2.74, "bonded": "Al to 4 Mo; N to 1 Mo"}, "after": {"eV_against_the_top_on_the_structures_mesh": -0.57, "parting_Al1–N10_Å": 3.67, "bonded": "Al to 4 Mo; N to 2 Mo"}}, "at_the_top": {"bonds_to_the_slab_Å": {"Al1–Mo(s)": [2.64, 2.7, 2.85, 3.06], "N10–Mo(s)": [2.06]}, "own_bonds_Å": {"Al1–C2": 1.97, "C6–N10": 1.46, "N10–C11": 1.47}, "bader_charge_e": 0.1, "bader_charges_e": {"Al1": 1.28, "C2": -0.71, "C6": 0.29, "N10": -1.09, "C11": 0.3}, "work_function_eV": {"clean": 4.84, "with_it": 4.25}, "d_band_centre_of_the_bonded_atoms_when_clean_eV": -0.21, "largest_move_of_a_slab_atom_Å": 0.23, "wavenumbers_cm-1": "122i 67 71 78 93 120 139 150 172 223 226 245 285 315 499 617 621 637 905 992 1044 1091 1104 1159 1178 1362 1382 1392 1396 1397 1413 1418 1434 2839 2861 2900 2915 2919 2931 2941 3010 3012", "structure_Å": "Al1 0.00 0.00 2.10; C2 0.12 -0.12 4.06; H3 -0.11 0.84 4.55; H4 -0.56 -0.89 4.47; H5 1.15 -0.40 4.34; C6 -2.39 2.52 2.93; H7 -1.78 3.27 2.39; H8 -1.95 2.38 3.93; H9 -3.41 2.94 3.06; N10 -2.44 1.26 2.19; C11 -3.17 0.28 2.99; H12 -4.24 0.55 3.08; H13 -3.10 -0.73 2.55; H14 -2.76 0.23 4.02; Mo(s) -0.91 -1.40 -0.02; Mo(s) -1.81 1.14 0.23; Mo(s) 1.82 -1.35 0.05; Mo(s) 0.94 1.25 -0.02"}}, "run_times": ["a search for a fragment's poses with the learned potential PET-MAD (78 atoms): 406 s on 16 vCPUs (Intel Xeon).", "a search for a step's saddles with the learned potential PET-MAD (78 atoms): 618 s on 16 vCPUs (Intel Xeon).", "rev-vdW-DF2 search for a saddle and its ends in our DFT code, with the learned potential PET-MAD choosing the steps (78 atoms): 827 s on 16 vCPUs (Intel Xeon).", "rev-vdW-DF2 relaxation of a slab in our DFT code (64 atoms): 29 s on 16 vCPUs (AMD EPYC).", "rev-vdW-DF2 single point on a slab in our DFT code, with a search for lower electronic states, 3 runs (64 to 78 atoms): 20 to 906 s each on 16 vCPUs (AMD EPYC, Intel Xeon).", "r²SCAN+rVV10 single point on a slab in our DFT code, with a search for lower electronic states, 2 runs (64 to 78 atoms): 166 to 591 s each on 16 vCPUs (AMD EPYC, Intel Xeon).", "optB88-vdW single point on a slab in our DFT code, with a search for lower electronic states, 2 runs (64 to 78 atoms): 41 to 62 s each on 16 vCPUs (AMD EPYC).", "RPBE single point on a slab in our DFT code, with a search for lower electronic states, 2 runs (64 to 78 atoms): 43 to 45 s each on 16 vCPUs (AMD EPYC).", "searches for saddles and their ends with a learned potential, and not DFT (78 atoms): 20 s on one shared H100.", "rev-vdW-DF2 force constants of an adsorbate by finite differences in our DFT code, 3 runs (78 atoms): 503 to 2,063 s each on 16 vCPUs (AMD EPYC, Intel Xeon)."]}